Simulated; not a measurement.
{"material": "Hf on AlP(001)", "family": "semiconductors under one contact", "design": {"semiconductor": "AlP", "face": "(001)", "contact": "Hf"}, "name": "Hf on AlP(001)", "semiconductor": "AlP", "semiconductor_face": "(001)", "contact": "Hf", "contact_structure": "hcp", "contact_space_group": "P6_3/mmc", "spin": "none, so any magnetic order is left out", "terminating_element": null, "segregated_element": null, "method": "Periodic cells of alternating semiconductor and contact, each with two interfaces and its own orientation of the contact, which takes the strain. The learned potential PET-MAD chose each cell's endings and arrangement. Our DFT code then relaxed all but the semiconductor's middle in r²SCAN (PAW, 480 eV). A barrier joins r²SCAN's Fermi level to the bulk's HSE06 band edges through the electrostatic potential in that middle, with spin–orbit coupling in the valence edge. It and the interface energy are means of the cell's two interfaces. The interface energy is against the bulk semiconductor and the strained contact, whose strain energy is the learned potential's, at the chemical potentials given, which are in the middle of any range that is left free, and against the pure element for any added atoms. That with no reservoir has each cell at the potentials that favour it least, of those that the two crystals allow. A relaxation has settled once its forces are under 0.12 eV/Å and the next step promises under 0.03 eV, or once they are under 0.35 eV/Å and two steps have gained under 0.03 eV.", "check_against_measurements": {"summary": "The calculated electron barriers were compared with 84 published values, for cleanly laid metals and a few silicides on 16 semiconductors, and their difference between two semiconductors under one contact was 0.42 eV off (root mean square), or 0.38 eV without two partly finished cases. Diamond, SiC, GaN and ZnO were then set aside, as their barriers had been 0.6 to 1.2 eV off in separate checks of changing the contact, and on the other eleven it was 0.30 eV off, against 0.58 eV for predicting none, with barriers that were 0.16 eV too low on average, and nearly 0.4 eV on ZnS, ZnTe and CdTe. The difference between two contacts on one III–V crystal was worse than predicting none, and so was that between two nitrides or other such compounds on Si or Ge. On Ge, counting a later comparison, six of the seven contacts that were calculated under 0.35 eV measure 0.49 to 0.60. The ordered alloys, InAs, GaSb, AlSb, AlP, BP, BAs, BeTe, CdSe, the polar faces of CdS, compound contacts on any of these but Si and Ge, hole barriers, interface energies and the effect of changing the face are unchecked.", "properties": {"electron barrier": {"bar": "missed, with an error in a change of 0.42 eV, against a bar of 0.40 and 1.50 for predicting no change, once two partly finished cases are counted", "least_change_taken_as_resolved": "0.45 eV"}}, "failed": {"a barrier's change between two contacts on one III–V crystal": "an error in a change of 0.22 eV, against a bar of 0.40 and 0.17 for predicting no change", "a barrier's change between two nitrides or other such compounds on Si or Ge": "an error in a change of 0.36 eV, against a bar of 0.40 and 0.26 for predicting no change"}}, "notes": ["every interface is clean and at 0 K; the search lets the outer 3 to 4 Å of each crystal mix, which for a reactive metal can take up most or all of the contact, as that may be only 11 Å thick", "the search is short and can miss the lowest arrangement, and the barriers have no image lowering or band bending", "the k-mesh is shifted to leave out the zone's centre, so states at a band's very edge aren't sampled; a negative barrier means that the Fermi level lies in the band, and its size is rough", "VASP supplied the band edges' small steps from the k-mesh to the true extrema, and the spin–orbit shift"], "caution": "Some of these results are doubtful; see the notes after them.", "electron_barrier_eV": 0.49, "hole_barrier_eV": 1.77, "hse06_band_gap_eV": 2.26, "interface_energy_J_per_m2": -0.08, "interface_energy_with_no_reservoir_J_per_m2": 0.42, "values_are": "means over the cells", "cells_without_a_result": 0, "barrier_standard_error_eV": 0.2, "barrier_standard_error_is": "from the difference between a cell's two interfaces", "chemical_potentials_against_the_elements_eV": {"Al": -0.75, "P": -0.75, "Hf": 0.0}, "cells": [{"contact_face": "(0001)", "contact_strains_percent": [-1.2, -5.0], "area_angstrom2": 74.9, "formula": "Al40Hf50P46", "electron_barrier_eV": 0.45, "hole_barrier_eV": 1.81, "interface_energy_J_per_m2": -0.16, "rough_electron_barriers_at_the_semiconductors_upper_and_lower_faces_from_the_field_in_its_middle_eV": [0.8, 0.09], "depth_of_the_deepest_atom_whose_bonding_differs_from_the_bulks_angstrom": 4.2, "k_mesh": [6, 2, 1], "largest_force_eV_per_angstrom": 0.113, "relaxation_settled": true, "thickest_mixed_layer_angstrom": 3.0, "contact_atoms": 50, "contact_atoms_over_3.6_angstrom_from_the_semiconductors": 23, "structure_from_the_learned_potential": {"lattice_angstrom": [[3.869, 3.869, 0.0], [-11.608, 7.738, 0.0], [1.619, -4.213, 37.653]], "species": ["Hf", "Hf", "Hf", "Hf", "Hf", "Hf", "Hf", "Hf", "Hf", "P", "P", "Hf", "Hf", "Hf", "Hf", "Hf", "P", "P", "P", "Hf", "Hf", "Al", "Al", "Al", "Al", "Al", "P", "P", "P", "P", "P", "Al", "Al", "Al", "Al", "Al", "P", "P", "P", "P", "P", "Al", "Al", "Al", "Al", "Al", "P", "P", "P", "P", "P", "Al", "Al", "Al", "Al", "Al", "P", "P", "P", "P", "P", "Al", "Al", "Al", "Al", "Al", "P", "P", "P", "P", "P", "Al", "Al", "Al", "Al", "Al", "P", "P", "P", "P", "P", "Al", "Al", "Al", "Al", "Al", "P", "P", "P", "P", "P", "Al", "Al", "Al", "Al", "Al", "P", "P", "P", "P", "Hf", "Hf", "Hf", "Hf", "Hf", "Hf", "Hf", "P", "P", "Hf", "Hf", "Hf", "Hf", "Hf", "Hf", "Hf", "Hf", "Hf", "Hf", "Hf", "Hf", "Hf", "Hf", "Hf", "Hf", "Hf", "Hf", "Hf", "Hf", "Hf", "Hf", "Hf", "Hf", "Hf", "Hf", "Hf"], "cartesian_positions_angstrom": [[-9.402, 7.536, -14.305], [-1.293, 7.043, -14.438], [-2.161, 4.012, -14.317], [-6.164, 8.371, -14.137], [-8.546, 10.495, -14.03], [-0.041, 1.987, -13.908], [-4.131, 6.085, -13.544], [-7.257, 5.411, -13.399], [0.708, 4.849, -13.2], [-7.974, 8.334, -12.265], [-0.771, 0.528, -11.781], [-6.286, 10.426, -11.656], [-1.696, 7.347, -11.589], [1.644, 2.115, -11.384], [-1.809, 3.32, -11.494], [-5.511, 7.336, -11.363], [-3.691, 5.419, -10.702], [-7.511, 5.447, -10.636], [-0.028, 5.477, -10.57], [-7.991, 8.166, -9.623], [-7.816, 11.405, -9.323], [-5.63, 9.554, -9.062], [-5.666, 5.619, -9.023], [-1.88, 5.69, -9.033], [-1.893, 2.046, -8.988], [1.461, 2.062, -8.633], [-5.832, 7.608, -7.644], [-1.932, 7.63, -7.599], [-9.644, 7.67, -7.513], [-1.977, 3.891, -7.507], [1.943, 4.035, -7.439], [-11.583, 7.749, -6.094], [-3.877, 7.726, -6.19], [-7.709, 7.73, -6.126], [-0.048, 3.881, -6.136], [-3.902, 3.864, -6.146], [0.0, 1.935, -4.788], [-7.738, 5.804, -4.788], [-7.738, 9.673, -4.788], [0.0, 5.804, -4.788], [-3.869, 5.804, -4.788], [-5.804, 9.673, -3.42], [-1.935, 5.804, -3.42], [-5.804, 5.804, -3.42], [-9.673, 9.673, -3.42], [-1.935, 1.935, -3.42], [-9.673, 7.738, -2.052], [-5.804, 3.869, -2.052], [-5.804, 7.738, -2.052], [1.935, 3.869, -2.052], [-1.935, 3.869, -2.052], [-3.869, 7.738, -0.684], [0.0, 3.869, -0.684], [-3.869, 3.869, -0.684], [-7.738, 7.738, -0.684], [0.0, 0.0, -0.684], [-7.738, 5.804, 0.684], [0.0, 5.804, 0.684], [-3.869, 5.804, 0.684], [-7.738, 9.673, 0.684], [0.0, 1.935, 0.684], [-1.935, 5.804, 2.052], [-9.673, 9.673, 2.052], [-1.935, 1.935, 2.052], [-5.804, 5.804, 2.052], [-5.804, 9.673, 2.052], [-5.804, 3.869, 3.42], [1.935, 3.869, 3.42], [-1.935, 3.869, 3.42], [-5.804, 7.738, 3.42], [-9.673, 7.738, 3.42], [0.0, 3.869, 4.788], [-7.738, 7.738, 4.788], [0.0, 0.0, 4.788], [-3.869, 3.869, 4.788], [-3.869, 7.738, 4.788], [-0.034, 5.817, 6.149], [-7.716, 9.661, 6.161], [-0.066, 1.931, 6.133], [-3.849, 5.821, 6.202], [-7.679, 5.792, 6.173], [-9.72, 9.647, 7.412], [-2.001, 1.987, 7.512], [-5.744, 9.588, 7.506], [-1.905, 5.907, 7.595], [-5.765, 5.774, 7.617], [1.815, 3.833, 8.77], [-9.674, 7.714, 8.768], [-2.026, 3.934, 8.895], [-5.676, 7.717, 8.992], [-5.684, 3.908, 9.121], [-7.798, 11.436, 9.976], [-7.742, 7.749, 10.112], [-0.1, 3.739, 10.174], [-3.738, 7.467, 10.524], [-3.7, 4.4, 10.562], [-0.464, 1.673, 11.297], [-7.899, 5.911, 11.553], [-8.011, 9.681, 11.528], [-0.409, 4.914, 12.298], [-2.902, 5.589, 13.093], [1.262, 2.912, 12.74], [-2.109, 2.678, 13.01], [-5.867, 9.111, 13.214], [-6.313, 5.528, 13.498], [-8.582, 7.942, 13.354], [0.112, 0.04, 13.255], [-4.529, 3.671, 13.968], [-4.35, 7.359, 14.236], [-0.05, 4.668, 15.011], [-0.828, 1.573, 15.616], [2.322, 2.373, 15.563], [-2.107, 6.784, 15.986], [-2.772, 3.716, 15.922], [-10.146, 7.123, 15.838], [-7.949, 5.218, 16.131], [-6.902, 7.947, 15.842], [-4.924, 5.712, 16.161], [-6.754, 6.366, 18.592], [-3.732, 7.189, 18.565], [-8.942, 8.445, 18.388], [-5.974, 9.355, 18.543], [0.456, 2.902, 18.016], [3.545, 3.739, 18.262], [-1.656, 4.966, 18.515], [-2.506, 1.924, 18.346], [-4.592, 4.069, 18.608], [-4.247, 8.942, 21.026], [-5.109, 5.854, 21.022], [-10.128, 7.323, 21.2], [-7.221, 8.167, 21.126], [-0.682, 1.636, 20.724], [2.263, 2.54, 20.748], [-2.689, 3.753, 21.214], [0.206, 4.721, 20.983], [-2.017, 6.691, 21.13]]}, "structure_relaxed_in_r2scan": {"lattice_angstrom": [[3.869, 3.869, 0.0], [-11.608, 7.738, 0.0], [1.811, -4.202, 37.6]], "species": ["Hf", "Hf", "Hf", "Hf", "Hf", "Hf", "Hf", "Hf", "Hf", "P", "P", "Hf", "Hf", "Hf", "Hf", "Hf", "P", "P", "P", "Hf", "Hf", "Al", "Al", "Al", "Al", "Al", "P", "P", "P", "P", "P", "Al", "Al", "Al", "Al", "Al", "P", "P", "P", "P", "P", "Al", "Al", "Al", "Al", "Al", "P", "P", "P", "P", "P", "Al", "Al", "Al", "Al", "Al", "P", "P", "P", "P", "P", "Al", "Al", "Al", "Al", "Al", "P", "P", "P", "P", "P", "Al", "Al", "Al", "Al", "Al", "P", "P", "P", "P", "P", "Al", "Al", "Al", "Al", "Al", "P", "P", "P", "P", "P", "Al", "Al", "Al", "Al", "Al", "P", "P", "P", "P", "Hf", "Hf", "Hf", "Hf", "Hf", "Hf", "Hf", "P", "P", "Hf", "Hf", "Hf", "Hf", "Hf", "Hf", "Hf", "Hf", "Hf", "Hf", "Hf", "Hf", "Hf", "Hf", "Hf", "Hf", "Hf", "Hf", "Hf", "Hf", "Hf", "Hf", "Hf", "Hf", "Hf", "Hf", "Hf"], "cartesian_positions_angstrom": [[-9.53, 7.507, -14.269], [-1.273, 6.917, -14.42], [-2.273, 3.991, -14.399], [-6.266, 8.333, -14.142], [-8.645, 10.46, -13.996], [-0.161, 1.986, -13.826], [-4.14, 6.113, -13.566], [-7.325, 5.438, -13.419], [0.704, 4.789, -13.17], [-8.041, 8.291, -12.25], [-0.79, 0.383, -11.704], [-6.345, 10.345, -11.636], [-1.808, 7.509, -11.558], [1.57, 2.034, -11.332], [-2.013, 3.611, -11.579], [-5.5, 7.375, -11.366], [-3.709, 5.527, -10.671], [-7.537, 5.514, -10.634], [-0.081, 5.647, -10.684], [-8.045, 8.115, -9.583], [-7.797, 11.365, -9.254], [-5.668, 9.506, -9.051], [-5.691, 5.593, -9.006], [-1.826, 5.677, -9.05], [-1.592, 2.219, -9.122], [1.492, 2.016, -8.52], [-5.799, 7.591, -7.629], [-1.917, 7.616, -7.585], [-9.633, 7.593, -7.455], [-1.939, 3.903, -7.499], [1.928, 4.116, -7.504], [-11.617, 7.743, -6.114], [-3.851, 7.723, -6.187], [-7.673, 7.735, -6.135], [-0.03, 3.892, -6.148], [-3.878, 3.859, -6.158], [0.0, 1.935, -4.788], [-7.738, 5.804, -4.788], [-7.738, 9.673, -4.788], [0.0, 5.804, -4.788], [-3.869, 5.804, -4.788], [-5.804, 9.673, -3.42], [-1.935, 5.804, -3.42], [-5.804, 5.804, -3.42], [-9.673, 9.673, -3.42], [-1.935, 1.935, -3.42], [-9.673, 7.738, -2.052], [-5.804, 3.869, -2.052], [-5.804, 7.738, -2.052], [1.935, 3.869, -2.052], [-1.935, 3.869, -2.052], [-3.869, 7.738, -0.684], [0.0, 3.869, -0.684], [-3.869, 3.869, -0.684], [-7.738, 7.738, -0.684], [0.0, 0.0, -0.684], [-7.738, 5.804, 0.684], [0.0, 5.804, 0.684], [-3.869, 5.804, 0.684], [-7.738, 9.673, 0.684], [0.0, 1.935, 0.684], [-1.935, 5.804, 2.052], [-9.673, 9.673, 2.052], [-1.935, 1.935, 2.052], [-5.804, 5.804, 2.052], [-5.804, 9.673, 2.052], [-5.804, 3.869, 3.42], [1.935, 3.869, 3.42], [-1.935, 3.869, 3.42], [-5.804, 7.738, 3.42], [-9.673, 7.738, 3.42], [0.0, 3.869, 4.788], [-7.738, 7.738, 4.788], [0.0, 0.0, 4.788], [-3.869, 3.869, 4.788], [-3.869, 7.738, 4.788], [-0.028, 5.822, 6.147], [-7.724, 9.658, 6.15], [-0.07, 1.931, 6.12], [-3.847, 5.817, 6.197], [-7.678, 5.787, 6.167], [-9.73, 9.644, 7.415], [-1.991, 1.993, 7.525], [-5.752, 9.579, 7.5], [-1.901, 5.897, 7.602], [-5.766, 5.762, 7.622], [1.804, 3.833, 8.754], [-9.682, 7.699, 8.752], [-1.985, 3.937, 8.908], [-5.698, 7.709, 8.974], [-5.687, 3.897, 9.127], [-7.813, 11.417, 9.957], [-7.763, 7.728, 10.115], [-0.059, 3.738, 10.232], [-3.785, 7.486, 10.527], [-3.708, 4.315, 10.569], [-0.446, 1.652, 11.262], [-7.931, 5.893, 11.538], [-8.057, 9.653, 11.503], [-0.443, 4.81, 12.403], [-2.907, 5.57, 13.041], [1.118, 2.768, 12.937], [-2.145, 2.622, 13.015], [-5.886, 9.145, 13.284], [-6.291, 5.605, 13.475], [-8.581, 7.957, 13.347], [-0.032, -0.043, 13.244], [-4.53, 3.764, 13.934], [-4.3, 7.396, 14.163], [-0.0, 4.698, 15.124], [-0.823, 1.605, 15.601], [2.385, 2.384, 15.631], [-2.109, 6.81, 15.903], [-2.806, 3.72, 15.918], [-10.15, 7.198, 15.817], [-7.954, 5.246, 16.11], [-6.942, 8.006, 15.887], [-4.944, 5.75, 16.108], [-6.738, 6.41, 18.597], [-3.709, 7.18, 18.479], [-8.912, 8.442, 18.407], [-5.97, 9.366, 18.544], [0.474, 2.907, 18.018], [3.593, 3.79, 18.252], [-1.569, 4.997, 18.396], [-2.51, 1.903, 18.32], [-4.59, 4.114, 18.577], [-4.244, 8.94, 21.028], [-5.091, 5.891, 21.012], [-10.119, 7.293, 21.126], [-7.226, 8.209, 21.19], [-0.704, 1.631, 20.756], [2.282, 2.577, 20.659], [-2.65, 3.769, 21.165], [0.185, 4.776, 21.093], [-2.022, 6.689, 21.083]]}}, {"contact_face": "(0001)", "contact_strains_percent": [2.6, -1.2], "area_angstrom2": 44.9, "formula": "Al23Hf34P27", "electron_barrier_eV": 0.53, "hole_barrier_eV": 1.73, "interface_energy_J_per_m2": -0.01, "rough_electron_barriers_at_the_semiconductors_upper_and_lower_faces_from_the_field_in_its_middle_eV": [0.71, 0.35], "depth_of_the_deepest_atom_whose_bonding_differs_from_the_bulks_angstrom": 4.2, "k_mesh": [6, 4, 1], "largest_force_eV_per_angstrom": 0.238, "relaxation_settled": true, "thickest_mixed_layer_angstrom": 1.5, "contact_atoms": 34, "contact_atoms_over_3.6_angstrom_from_the_semiconductors": 20, "structure_from_the_learned_potential": {"lattice_angstrom": [[3.869, 3.869, 0.0], [-7.738, 3.869, 0.0], [-2.325, 3.267, 38.745]], "species": ["Hf", "Hf", "Hf", "Hf", "Hf", "P", "P", "P", "Al", "Hf", "Hf", "Hf", "P", "P", "P", "Al", "Al", "Al", "Al", "Al", "P", "P", "P", "Al", "Al", "Al", "P", "P", "P", "Al", "Al", "Al", "P", "P", "P", "Al", "Al", "Al", "P", "P", "P", "Al", "Al", "Al", "P", "P", "P", "Al", "Al", "Al", "P", "P", "P", "Al", "Al", "Hf", "P", "P", "P", "Hf", "Hf", "Hf", "Hf", "Hf", "Hf", "Hf", "Hf", "Hf", "Hf", "Hf", "Hf", "Hf", "Hf", "Hf", "Hf", "Hf", "Hf", "Hf", "Hf", "Hf", "Hf", "Hf", "Hf", "Hf"], "cartesian_positions_angstrom": [[1.22, 1.121, -13.096], [-4.365, 2.784, -12.626], [-3.54, 5.858, -12.691], [-1.387, 3.639, -12.509], [1.991, 4.25, -12.495], [0.226, 2.277, -11.15], [-2.586, 2.033, -10.694], [-1.781, 5.505, -10.614], [2.536, 2.358, -10.422], [-2.855, 7.774, -10.061], [-3.614, 3.989, -9.579], [0.038, 4.035, -9.334], [2.914, 3.998, -8.386], [-5.654, 3.768, -7.549], [-1.99, 4.156, -7.5], [-3.856, 3.89, -6.083], [0.084, -0.036, -6.189], [0.017, 3.871, -6.269], [-6.229, 6.009, -7.847], [-2.38, 1.889, -7.809], [-3.869, 5.804, -4.788], [0.0, 1.935, -4.788], [0.0, 5.804, -4.788], [-1.935, 1.935, -3.42], [-1.935, 5.804, -3.42], [1.935, 1.935, -3.42], [-1.935, 3.869, -2.052], [-5.804, 3.869, -2.052], [1.935, 3.869, -2.052], [0.0, 0.0, -0.684], [0.0, 3.869, -0.684], [-3.869, 3.869, -0.684], [0.0, 1.935, 0.684], [0.0, 5.804, 0.684], [-3.869, 5.804, 0.684], [-1.935, 5.804, 2.052], [1.935, 1.935, 2.052], [-1.935, 1.935, 2.052], [-5.804, 3.869, 3.42], [1.935, 3.869, 3.42], [-1.935, 3.869, 3.42], [0.0, 3.869, 4.788], [-3.869, 3.869, 4.788], [0.0, 0.0, 4.788], [0.006, 5.801, 6.179], [-3.887, 5.833, 6.154], [0.014, 1.907, 6.166], [-1.964, 5.902, 7.495], [-1.906, 1.835, 7.522], [-5.799, 5.791, 7.543], [-1.949, 3.887, 8.681], [2.012, 3.791, 9.034], [-5.829, 3.908, 9.032], [-0.101, 4.029, 10.054], [-3.712, 3.76, 10.159], [1.806, 1.89, 10.797], [-0.607, 2.284, 11.542], [-0.098, 5.768, 11.585], [-3.531, 5.536, 11.726], [-2.497, 3.171, 13.264], [-0.149, 0.652, 13.39], [0.558, 3.852, 13.358], [-1.795, 6.257, 13.473], [-4.991, 5.444, 13.796], [-1.991, 1.303, 15.823], [-1.235, 4.43, 15.878], [-4.228, 3.568, 15.958], [-3.461, 6.827, 16.002], [0.968, 2.175, 16.021], [-4.864, 5.422, 18.465], [-1.76, 6.196, 18.517], [0.535, 3.93, 18.497], [-0.246, 0.792, 18.492], [-2.506, 3.118, 18.475], [-3.57, 6.76, 21.021], [-4.322, 3.673, 21.009], [-1.977, 1.361, 20.976], [1.137, 2.084, 20.992], [-1.225, 4.445, 21.066], [-4.806, 5.422, 23.631], [-1.863, 6.349, 23.549], [0.715, 3.801, 23.447], [-0.219, 0.854, 23.559], [-2.681, 3.01, 23.517]]}, "structure_relaxed_in_r2scan": {"lattice_angstrom": [[3.869, 3.869, 0.0], [-7.738, 3.869, 0.0], [-2.29, 3.374, 38.739]], "species": ["Hf", "Hf", "Hf", "Hf", "Hf", "P", "P", "P", "Al", "Hf", "Hf", "Hf", "P", "P", "P", "Al", "Al", "Al", "Al", "Al", "P", "P", "P", "Al", "Al", "Al", "P", "P", "P", "Al", "Al", "Al", "P", "P", "P", "Al", "Al", "Al", "P", "P", "P", "Al", "Al", "Al", "P", "P", "P", "Al", "Al", "Al", "P", "P", "P", "Al", "Al", "Hf", "P", "P", "P", "Hf", "Hf", "Hf", "Hf", "Hf", "Hf", "Hf", "Hf", "Hf", "Hf", "Hf", "Hf", "Hf", "Hf", "Hf", "Hf", "Hf", "Hf", "Hf", "Hf", "Hf", "Hf", "Hf", "Hf", "Hf"], "cartesian_positions_angstrom": [[1.094, 1.052, -12.978], [-4.418, 2.714, -12.612], [-3.5, 5.714, -12.907], [-1.258, 3.402, -12.506], [1.916, 3.993, -12.518], [0.487, 2.267, -10.799], [-2.537, 1.921, -10.835], [-1.945, 5.27, -10.799], [2.804, 2.023, -10.61], [-2.734, 7.528, -10.076], [-3.475, 3.731, -9.475], [-0.039, 4.258, -9.316], [2.934, 3.737, -8.514], [-5.686, 3.804, -7.584], [-1.926, 3.992, -7.424], [-3.864, 3.893, -6.11], [0.054, -0.033, -6.231], [0.109, 3.89, -6.228], [-6.442, 5.96, -8.153], [-2.13, 1.659, -7.588], [-3.869, 5.804, -4.788], [0.0, 1.935, -4.788], [0.0, 5.804, -4.788], [-1.935, 1.935, -3.42], [-1.935, 5.804, -3.42], [1.935, 1.935, -3.42], [-1.935, 3.869, -2.052], [-5.804, 3.869, -2.052], [1.935, 3.869, -2.052], [0.0, 0.0, -0.684], [0.0, 3.869, -0.684], [-3.869, 3.869, -0.684], [0.0, 1.935, 0.684], [0.0, 5.804, 0.684], [-3.869, 5.804, 0.684], [-1.935, 5.804, 2.052], [1.935, 1.935, 2.052], [-1.935, 1.935, 2.052], [-5.804, 3.869, 3.42], [1.935, 3.869, 3.42], [-1.935, 3.869, 3.42], [0.0, 3.869, 4.788], [-3.869, 3.869, 4.788], [0.0, 0.0, 4.788], [0.003, 5.802, 6.167], [-3.894, 5.829, 6.15], [0.017, 1.908, 6.16], [-1.966, 5.904, 7.502], [-1.914, 1.828, 7.528], [-5.803, 5.791, 7.564], [-1.959, 3.883, 8.669], [1.996, 3.795, 9.031], [-5.854, 3.902, 9.029], [-0.13, 4.021, 10.063], [-3.726, 3.76, 10.154], [1.794, 1.893, 10.808], [-0.62, 2.29, 11.554], [-0.101, 5.772, 11.57], [-3.522, 5.555, 11.681], [-2.503, 3.158, 13.301], [-0.143, 0.672, 13.44], [0.593, 3.853, 13.393], [-1.791, 6.271, 13.457], [-4.967, 5.459, 13.758], [-1.977, 1.332, 15.828], [-1.223, 4.432, 15.853], [-4.212, 3.575, 15.922], [-3.439, 6.824, 15.987], [1.005, 2.178, 15.997], [-4.857, 5.416, 18.456], [-1.738, 6.188, 18.5], [0.541, 3.915, 18.504], [-0.228, 0.786, 18.49], [-2.504, 3.115, 18.474], [-3.566, 6.74, 20.992], [-4.333, 3.684, 20.982], [-1.964, 1.348, 20.947], [1.147, 2.077, 20.968], [-1.211, 4.451, 20.996], [-4.833, 5.43, 23.626], [-1.812, 6.285, 23.53], [0.607, 3.821, 23.464], [-0.171, 0.787, 23.53], [-2.643, 3.083, 23.463]]}}], "notes_on_the_results": {"notes": ["in cells 1 and 2 the two interfaces together are rich in the semiconductor's anions, as the search could choose among a face's endings and add atoms; a real contact with fewer to draw on could have another barrier", "in all of its cells the two crystals have mixed, so the interface isn't abrupt: the barrier there is that of the mixed layer found, and not of the contact's own crystal and face, and the interface energy includes the heat of that reaction, as far as this thin cell and short search let it go", "the search could add or remove atoms at the chemical potentials given, as if from a reservoir, and the interface energy includes what that gained; had the two crystals been their only source, with pure elements left over, the same cells would give 0.42 J/m², or less if those elements reacted in turn"]}, "run_times": ["structure search with the learned potential PET-MAD, 2 runs (84 to 136 atoms): 481 to 850 s each on 16 vCPUs (AMD EPYC).", "r²SCAN relaxation in our DFT code, 2 runs (84 to 136 atoms): 208 to 775 s each on 16 vCPUs (AMD EPYC, Intel Xeon).", "r²SCAN single point in our DFT code (136 atoms): 1,280 s on 16 vCPUs (AMD EPYC).", "r²SCAN single point in our DFT code (84 atoms): 121 s on 16 vCPUs (AMD EPYC)."]}